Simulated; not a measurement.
{"formula": "CaZrRuO6", "space_group": "P-31c", "property": "lattice thermal conductivity", "of": {"temperature_K": 300}, "method": {"name": "the phonons' Boltzmann equation with three-phonon, four-phonon and isotope scattering but none by electrons or spins, and wave-like tunnelling between branches, on forces from r²SCAN", "program": "The DFT code, phono3py 4.13 and FourPhonon 1.3, with our own scripts for the force constants", "known_error": "In our test on six metals, against the lattice's part in published calculations that have the electrons' scattering, three came within 15% and three were about 2 to 4 times too high, and four carbides and nitrides that we checked for their high values were 4 to 9 times too high."}, "notes": ["The crystal is taken as perfectly ordered, and any mixing of its elements on one kind of site, as in a solid solution, would usually lower the conductivity, and greatly if their masses differ widely.", "The conductivity is a mean over directions, for the perfect lattice as it is at 0 K, whether or not that survives to this temperature.", "The force constants were fitted to the forces in 78 randomly displaced supercells, without the long-range forces of Born charges, which need a gap.", "The forces are those of the ferromagnetic state that was calculated, at 0 K. Heat that the spins carry is left out, and so is their scattering of phonons. That scattering would lower the lattice's part, above all where the spins are disordered.", "In r²SCAN the crystal has no gap, or one of under 0.1 eV. Heat that electrons carry, which is most of a good metal's, is left out, and so is their scattering of phonons. In our test, InAs, InSb and black phosphorus, whose calculated gaps are under 0.1 eV, came within 13% of their measured conductivities. Cu, TiC and θ-TaN came within 15% of the lattice's part in published calculations that have that scattering, but W was 4 times as high. Al was about 2 to 3.5 times as high as published even without it. TiN, HfN, TaC and NbC, which were checked for their high values, were 4 to 9 times as high as published lattice parts.", "The strongest bonds set the cubic forces' share, which says little of a loosely held atom.", "The carriers' medians are weighted by the heat that each mode carries, and that of the free path needn't be the product of the other two. These medians follow whichever modes still carry the heat, so more scattering can raise them.", "Branches are counted from the lowest at each wavevector.", "The phonons' mesh has 405 wavevectors, and a listed mode's share of the heat is that of all its equivalent wavevectors together. The modes nearest Γ also stand for the longer waves that the mesh misses, so their shares, and those of the lowest frequencies, depend on the mesh.", "Tunnelling between branches is in the conductivity, and is left out of the shares of the heat and of the medians.", "The heat capacity and the diffusivity too are the vibrations' alone.", "The supercells' electrons are smeared by 0.2 eV, which weakens any anomaly that comes from the Fermi surface.", "Wavevectors q are in the reciprocal axes of the conventional cell.", "The remaining notes are on the crystal's structure and ground state.", "Without a U, r²SCAN can turn an insulating oxide or halide with moments into a metal.", "r²SCAN can give a metal moments that are too large, or that the real one lacks, and can choose the wrong order."], "caution": "Some of these results are doubtful; see the notes after them.", "structure": {"cell": {"a": 5.305, "c": 9.761}, "sites": [["Ca", "2b", 0, 0, 0], ["Zr", "2c", "1/3", "2/3", 0.25], ["Ru", "2d", "2/3", "1/3", 0.25], ["O", "12i", 0.0246, 0.3764, 0.6404]], "relaxed_in": "r²SCAN", "starting_structure": "a calculated one from the Alexandria database"}, "values": {"conductivity_W_per_m_K": 2.8, "conductivity_by_axis_W_per_m_K": {"a": 3.1, "b": 3.1, "c": 2.1}, "isotopically_pure_conductivity_W_per_m_K": 2.8, "conductivity_in_100_nm_grains_W_per_m_K": 2.0, "conductivity_by_axis_within_one_100_nm_grain_W_per_m_K": {"a": 2.2, "b": 2.2, "c": 1.6}, "frequency_below_which_heat_is_carried_in_100_nm_grains_cm-1": {"50%": 59, "90%": 192}, "percent_of_heat_by_the_lowest_three_branches_in_100_nm_grains": 44, "lattice_thermal_diffusivity_mm2_per_s": 1.1, "isochoric_heat_capacity_MJ_per_m3_K": 2.45, "heat_carriers": {"median_free_path_nm": 26, "median_speed_km_per_s": 2.9, "median_lifetime_ps": 13, "percent_of_heat_capacity_that_carries_half_the_heat": 0.36}, "frequency_below_which_heat_is_carried_cm-1": {"50%": 56, "90%": 168}, "percent_of_heat_by_frequency_cm-1": {"0 to 50": 41, "50 to 100": 40, "100 to 150": 8, "150 to 200": 6, "200 to 250": 1, "250 to 300": 2, "over 300": 3}, "percent_of_heat_by_branch": {"1": 24, "2": 17, "3": 7, "4": 24, "5": 2, "6": 2, "7 to 54": 25}, "modes_that_carry_the_most_heat": [{"branch": 4, "at": "q = (1/9, 0, 0)", "equivalent_wavevectors": 6, "frequency_cm-1": 57, "speed_km_per_s": 6.8, "lifetime_ps": 19, "percent_of_heat": 17.7}, {"branch": 1, "at": "q = (1/9, 0, 1/5)", "equivalent_wavevectors": 12, "frequency_cm-1": 30, "speed_km_per_s": 2.7, "lifetime_ps": 29, "percent_of_heat": 7.1}, {"branch": 2, "at": "q = (1/9, 0, 1/5)", "equivalent_wavevectors": 12, "frequency_cm-1": 34, "speed_km_per_s": 3.3, "lifetime_ps": 15, "percent_of_heat": 5.6}, {"branch": 1, "at": "q = (1/9, 0, 0)", "equivalent_wavevectors": 6, "frequency_cm-1": 23, "speed_km_per_s": 2.6, "lifetime_ps": 35, "percent_of_heat": 5.0}, {"branch": 4, "at": "q = (1/9, 0, 1/5)", "equivalent_wavevectors": 12, "frequency_cm-1": 64, "speed_km_per_s": 5.6, "lifetime_ps": 4.3, "percent_of_heat": 4.6}, {"branch": 2, "at": "q = (1/9, 0, 0)", "equivalent_wavevectors": 6, "frequency_cm-1": 31, "speed_km_per_s": 3.7, "lifetime_ps": 16, "percent_of_heat": 4.4}, {"branch": 3, "at": "q = (0, 0, 1/5)", "equivalent_wavevectors": 2, "frequency_cm-1": 31, "speed_km_per_s": 4.4, "lifetime_ps": 31, "percent_of_heat": 3.7}, {"branch": 1, "at": "q = (1/9, 0, 2/5)", "equivalent_wavevectors": 12, "frequency_cm-1": 43, "speed_km_per_s": 2.4, "lifetime_ps": 20, "percent_of_heat": 3.0}], "heat_capacity_weighted_anharmonic_linewidth_percent_of_frequency": 4.3, "cubic_forces_at_classical_thermal_displacements_percent_of_harmonic": 16, "four_phonon_percent_of_heat_carrying_phonons_scattering": 15, "tunnelling_percent_of_conductivity": 15}, "ground_state": {"method": "r²SCAN", "program": "dft", "energy_above_hull_meV_per_atom": 120, "magnetic_order": "ferromagnetic"}, "notes_on_the_results": {"notes": ["The conductivity would be 18% higher without four-phonon scattering, and unchanged in the relaxation-time approximation.", "Our own correction for the longest sound waves, which phono3py's mesh samples poorly, gives 18% of the conductivity.", "The grains' walls are taken to scatter every phonon. The conductivity in grains includes 0.41 W/(m K) of tunnelling, which was calculated again with the walls' scattering added to the modes' widths. The values by axis within one grain include tunnelling.", "Tunnelling isn't calculated again for the mean values without four-phonon scattering and with one isotope of each element, but is held at 0.41 W/(m K).", "By the fitted force constants, the lowest optical mode at Γ is 55 cm⁻¹, moving the atoms mostly along c, with 55% of its kinetic energy on Zr and 38% on Ru; and the lowest mode of the waves that double the cell, at M, is 37 cm⁻¹, with 67% of its kinetic energy on Zr, 17% on Ca and 15% on O. Under 40 cm⁻¹ the fit can be off by tens of cm⁻¹, and can hide a weak instability. A mode can be low because its atoms are heavy, so these shares needn't show which atom is held most loosely. But a separate calculation by frozen waves gave 21 cm⁻¹ for the lowest mode of the waves that double the cell. So at least one of the two calculations is off there, and the conductivity may be too.", "At 300 K its phonons are strongly damped. Heat then also shifts their frequencies, which is left out, and can change the value by a third or more.", "A separate calculation of its harmonic spectrum, by frozen waves, found no imaginary mode at its own wavevectors.", "The remaining notes are on the crystal's structure and ground state.", "The Ru ions lie on a symmetry axis and, by a rough count from the net moment, may have their d level partly filled. Uniform strains that split it led to no clearly lower state, but no run started from a Jahn–Teller distortion that alternates from ion to ion. So r²SCAN could have missed a gap that needs such a distortion, or an order of the orbitals or charges.", "The ground state leaves out spin–orbit coupling, which is strong on Ru, and can change or remove the moments, and with them the order and any gap."]}, "run_times": {"this_property": ["Drawing of randomly displaced supercells: 2 s on 4 vCPUs (Intel Xeon).", "r²SCAN single point, 82 runs (spin-polarised): from 26 s (54 atoms, 3×3×3 k-mesh) to 4.5 min (90 atoms, 30 k-points) on 16 vCPUs, summing to 2.0 h.", "phono3py and FourPhonon, phonon Boltzmann transport with three-phonon scattering and randomly sampled four-phonon processes, after a fit of force constants to given forces (18 atoms, 405 three-phonon q-points): 3.9 min on 16 vCPUs (AMD EPYC).", "Together these used 33 vCPU-hours."]}}